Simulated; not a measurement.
{"formula": "TlZnInCl6", "space_group": "P312", "property": "electric field gradients and quadrupole couplings", "method": {"name": "r²SCAN+rVV10", "program": "dft", "known_error": "In our tests on 74 crystals, 83 quadrupole couplings of various elements lay typically 10% from the measured ones, and within 25% four times in five, though small ones can be far off."}, "notes": ["The gradients are for atoms at rest. Vzz is the tensor's principal value of largest size. A coupling is the size of eQVzz/h, for the isotope's tabulated quadrupole moment Q (Stone, IAEA, INDC(NDS)-0833, 2021).", "Spin–orbit coupling is left out, which can move the gradients at and beside Tl and In. In our tests it moved some heavy elements' by next to nothing, and Bi's in Bi₂Se₃ by over half.", "We haven't compared a gradient at Tl with measurement, so the known error doesn't cover it.", "The remaining notes are on the crystal's structure and ground state.", "Without spin–orbit coupling, the gap in r²SCAN+rVV10 of a halide of Tl or Pb is typically about 10% too narrow.", "With spin–orbit coupling a gap in r²SCAN+rVV10 is usually too narrow, so it needn't be nearer the real one than the gap without."], "structure": {"cell": {"a": 6.445, "c": 6.986}, "sites": [["Tl", "1a", 0, 0, 0], ["Zn", "1d", "1/3", "2/3", 0.5], ["In", "1f", "2/3", "1/3", 0.5], ["Cl", "6l", 0.0078, 0.3734, 0.7046]], "relaxed_in": "r²SCAN+rVV10", "starting_structure": "a calculated one from the Alexandria database"}, "values": {"sites": {"Tl": {"Vzz_1e21_V_per_m2": -5.84, "asymmetry": 0.0}, "Zn": {"Vzz_1e21_V_per_m2": -0.043, "asymmetry": 0.0, "isotope": "67Zn", "quadrupole_coupling_size_MHz": 0.127, "highest_NQR_line_MHz": 0.038}, "In": {"Vzz_1e21_V_per_m2": 0.63, "asymmetry": 0.0, "isotope": "115In", "quadrupole_coupling_size_MHz": 11.8, "highest_NQR_line_MHz": 1.96}, "Cl": {"Vzz_1e21_V_per_m2": -10.5, "asymmetry": 0.63, "Vzz_axis": "at 89° to its shortest bond (to Zn)", "isotope": "35Cl", "quadrupole_coupling_size_MHz": 20.8, "highest_NQR_line_MHz": 11.1}}}, "ground_state": {"method": "r²SCAN+rVV10", "program": "dft", "energy_above_hull_meV_per_atom": 27, "magnetic_order": "none"}, "notes_on_the_results": {"notes": ["By Löwdin's projections, Cl's p orbital along the axis of Vzz holds 1.95 electrons, and the two across it 1.78 each on average. These counts move charge from anions to cations, so they compare only between sites with like neighbours, and to about 0.03 electron. In our tests an imbalance of under 0.2 electron followed the gradient poorly."]}, "run_times": {"this_property": ["r²SCAN+rVV10 single point with electric field gradients (9 atoms, 192 k-points): 23 s on 4 vCPUs (Intel Xeon).", "r²SCAN+rVV10 single point (9 atoms, 192 k-points): 33 s on 4 vCPUs (Intel Xeon).", "Together these used 3.7 vCPU-minutes."]}}